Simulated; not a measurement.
{"property": "adsorption energy", "adsorbate": "SiMeCl3", "adsorbate_name": "trichloro(methyl)silane", "adsorbate_formula": "CH3Cl3Si", "surface": "bare CoSi₂(111), ending in a Si–Co–Si trilayer", "series": ["Adsorption of the methylchlorosilanes on bare CoSi₂(111), ending in a Si–Co–Si trilayer, changing the number of Cl", "Adsorption of SiMeCl3 on bare silicides and aluminides, changing the compound"], "definition": "The energy of the slab with one adsorbate, less those of the relaxed clean slab and the free adsorbate, so that a negative one means binding. It has no zero-point, thermal or spin–orbit term.", "method": "Plane-wave PAW DFT, with a dipole correction and Gaussian smearing of 0.2 eV, extrapolated to none. r²SCAN+rVV10 relaxed the slabs at a cutoff of 570 eV with a shifted 3×3 mesh. rev-vdW-DF2 and vdW-DF2 each relaxed the lowest structure and its references again, with no search of its own (so a looser form may be lower in it) and with the slab scaled to its own lattice, at 510 eV (570 for vdW-DF2). The free adsorbate is in a box, at Γ with 0.01 eV of smearing. The DFT code's cutoffs are the middle of a smooth edge, and its single points have its search for lower electronic states. The slab's runs have no spin.", "slab": "The slab was cut from the bulk crystal, with 3 Si–Co–Si trilayers. The lowest is held at the bulk's places. Its cell has 54 Si and 27 Co, and one adsorbate on one side, which is 0.91 per nm².", "search": "The learned potential PET-MAD with D3 and another learned potential proposed poses from 240 starts and 48 further moves. DFT took a few steps in 13 trials, and went on to relax 6. The search was for the whole molecule, and didn't look for its reactions, whose products may lie much lower. Starts were put in contact, so a barrier may lie between the gas and a structure here.", "known_errors": "This sort of face wasn't checked against measurements. On others r²SCAN+rVV10 mostly bound small adsorbates too strongly, with mean errors of 23% for atoms, radicals and CO on bare metals, 31% for other molecules there and 41% on bare conducting compounds. Against the RPA on its own structures, on Cu, Ru, Mo and TiN, r²SCAN+rVV10 bound molecules more strongly by 0.42 eV on average (44%, in 38 cases), and atoms and radicals by 0.45 eV (12%, in 17). rev-vdW-DF2 did so by 21% and 13%. In 70 random cases, two searches that were at least as thorough as this one differed by over 0.05 eV in five (by up to 1.2 eV, or about 50%), and in a sixth only one of them found a minimum with the molecule whole. So a lower structure is missed in a few per cent or more. In 25 cases, 1.3 to 2 times the area moved the energy by 0.02 eV on average (1%), and 0.19 at most. On ten metallic faces two more held layers moved CO's and O's energies by 0.06 eV on average (2%), and by 0.13 at most.", "adsorption_energy_eV": {"r²SCAN+rVV10": -0.42, "rev-vdW-DF2": -0.4, "vdW-DF2": -0.39}, "agreement": "The 3 functionals agree on the sign. They span 0.03 eV, or 7% of r²SCAN+rVV10's value.", "lower_product_from_another_start": {"about": "So in r²SCAN+rVV10 the whole adsorbate is at best metastable. The barrier to this wasn't calculated and may be high, and other products may lie lower.", "binding": "It is split into CH3Cl2Si (bonded to the surface's Co and Si) and Cl (bonded to the surface's Co and Si). Within the adsorbate 1 Si–Cl bond opened.", "energy_from_the_same_zero_eV": {"r²SCAN+rVV10": -1.4, "rev-vdW-DF2": -1.17, "vdW-DF2": -0.53}}, "in_r²SCAN+rVV10": {"geometry": {"about": "A bond here is a distance within 0.4 Å of the sum of two covalent radii, or 0.3 Å with H.", "binding": "No atom of it is within bonding distance of the surface, and it has no ordinary hydrogen bond.", "pair_that_comes_nearest_to_a_bond_ang": {"adsorbate Cl to surface Si": 3.81}, "height_of_its_lowest_Cl_over_the_outermost_Si_ang": 3.27, "its_most_changed_bonds_free_and_adsorbed_ang": {"Si–Cl": [[2.039, 2.045], [2.04, 2.045], [2.04, 2.038]], "Si–C": [[1.838, 1.835]], "C–H": [[1.091, 1.093], [1.091, 1.091], [1.091, 1.091]]}, "largest_move_in_the_slab_but_for_H_ang": {"Co": 0.03}, "shortest_distance_to_its_periodic_images_ang": 7.24}, "parts_of_the_energy_eV": {"straining_the_slab": 0.0, "straining_the_adsorbate": 0.0, "joining_the_two_in_those_shapes": -0.42}, "rVV10's_term_within_the_whole_eV": -0.31, "bader_charges_e": {"net_on_the_adsorbate's_atoms": -0.04}, "dipole_of_the_free_adsorbate_debye": 1.95, "work_function_clean_and_covered_eV": [5.33, 5.37], "structure": {"about": "In Å, from the slab's nearest atom, with z along the outward normal.", "cell_ang": [[11.259, 0.0, 0.0], [-5.629, 9.75, 0.0], [0.0, 0.0, 29.0]], "adsorbate": ["Si -1.76 1.14 4.01", "C -0.22 2.02 3.51", "H -0.16 2.07 2.42", "H 0.65 1.48 3.89", "H -0.22 3.03 3.91", "Cl -3.41 2.11 3.30", "Cl -1.90 1.04 6.04", "Cl -1.77 -0.77 3.28"], "nearest_atoms_of_the_slab": ["Si 0.00 0.00 0.00", "Si -1.88 3.25 0.00", "Si 1.88 3.25 0.03", "Co -1.87 1.09 -0.67", "Co 1.88 1.08 -0.63", "Co 0.00 4.33 -0.63", "Si 0.01 2.17 -1.44", "Si -3.75 0.00 0.01", "Si -1.88 -3.25 0.02", "Si -5.63 3.25 0.02"]}}, "as_the_other_functionals_relaxed_it": {"rev-vdW-DF2": {"lattice_longer_by_percent": 0.8, "distance_from_its_Cl_to_Si_ang": 3.79}, "vdW-DF2": {"lattice_longer_by_percent": 3.1, "distance_from_its_Cl_to_Si_ang": 4.01}}, "orbital_levels_from_the_vacuum_eV": {"about": "An empty level within 1.2 eV of the vacuum is left out.", "r²SCAN+rVV10": {"free_adsorbate": {"highest_filled": -8.11}}}, "runs_below": "They are those on the slab with its adsorbate, and any that ran out of memory. The references' had like inputs, and are left out with their warnings. The first steps were stopped after six on purpose, which the DFT code can call a failure.", "run_times": ["relaxations with a learned potential, and not DFT (89 atoms): 27 s on one shared H100.", "search for poses with the learned potential PET-MAD-S 1.6.0 and D3 (89 atoms): 1,212 s on 16 vCPUs (AMD EPYC).", "r²SCAN+rVV10 first steps from several poses in the DFT code, 4 runs (89 atoms): 862 to 1,569 s each on 8 vCPUs (AMD EPYC, Intel Xeon).", "r²SCAN+rVV10 relaxation, 5 runs (89 atoms): 151 to 657 s each on 8 vCPUs (AMD EPYC, Intel Xeon).", "r²SCAN+rVV10 single point, 5 runs (89 atoms): 236 to 970 s each on 8 vCPUs (AMD EPYC, Intel Xeon).", "rev-vdW-DF2 relaxation, 2 runs (89 atoms): 574 to 635 s each on 8 vCPUs (Intel Xeon).", "rev-vdW-DF2 single point, 2 runs (89 atoms): 66 to 131 s each on 8 vCPUs (AMD EPYC).", "vdW-DF2 relaxation, 2 runs (89 atoms): 978 to 1,459 s each on 8 vCPUs (AMD EPYC, Intel Xeon).", "vdW-DF2 single point, 2 runs (89 atoms): 94 to 146 s each on 8 vCPUs (AMD EPYC)."]}